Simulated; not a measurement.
{"formula": "Ag4BiF8", "space_group": "R-3m", "property": "electric field gradients and quadrupole couplings", "method": {"name": "r²SCAN", "program": "dft", "known_error": "In our tests on 74 crystals, none a known magnet or with a U, 83 quadrupole couplings lay typically 10% from the measured ones, but small ones can be far off, and in four salts with nearly degenerate d orbitals Fe's Mössbauer splittings were mostly 1.6 to 3 times too large."}, "notes": ["The gradients are for atoms at rest. Vzz is the tensor's principal value of largest size. A coupling is the size of eQVzz/h, for the isotope's tabulated quadrupole moment Q (Stone, IAEA, INDC(NDS)-0833, 2021, and for Bi arXiv:2503.19488). A site's number counts its element's sites in the structure's order. The gradients are calculated with harder PAW data than usual, which can change the gradients at elements other than Bi by about a tenth.", "Spin–orbit coupling is left out, which can move the gradients at and beside Bi. In our tests it moved some heavy elements' by next to nothing, and Bi's in Bi₂Se₃ by over half.", "The gradients are those of the magnetic state, whose order, uneven filling of the orbitals or slight distortion can give a site a gradient or an asymmetry that the structure's symmetry forbids. Where it makes a site's atoms differ, the largest is given. An NQR line leaves out the hyperfine field of that order, which would split it.", "The remaining notes are on the crystal's structure and ground state.", "Without a U, r²SCAN can turn an insulating oxide or halide with moments into a metal.", "r²SCAN can give a metal moments that are too large, or that the real one lacks, and can choose the wrong order."], "caution": "The crystal's structure or ground state is in some doubt; see the notes after the results.", "structure": {"cell": {"a": 6.82, "c": 17.739}, "sites": [["Ag", "3a", 0, 0, 0], ["Ag", "9e", 0.5, 0, 0], ["Bi", "3b", 0, 0, 0.5], ["F", "6c", 0, 0, 0.2802], ["F", "18h", 0.152, 0.848, 0.5803]], "relaxed_in": "r²SCAN", "starting_structure": "a calculated one from the Alexandria database"}, "values": {"sites": {"Ag1": {"Vzz_1e21_V_per_m2": -2.45, "asymmetry": 0.0}, "Ag2": {"Vzz_1e21_V_per_m2": -3.5, "asymmetry": 0.14}, "Bi": {"Vzz_1e21_V_per_m2": -9.7, "asymmetry": 0.0, "Vzz_axis": "along c", "isotope": "209Bi", "quadrupole_coupling_size_MHz": 98.9, "highest_NQR_line_MHz": 16.5}, "F1": {"Vzz_1e21_V_per_m2": -7.03, "asymmetry": 0.0}, "F2": {"Vzz_1e21_V_per_m2": 5.36, "asymmetry": 0.35}}}, "ground_state": {"method": "r²SCAN", "program": "dft", "energy_above_hull_meV_per_atom": 138, "magnetic_order": "ferromagnetic", "kind_of_order_is_decided_in_this_method": false}, "notes_on_the_results": {"notes": ["By Löwdin's projections, Bi's p orbital along the axis of Vzz holds 0.45 electrons, and the two across it 0.40 each on average. These counts move charge from anions to cations, so they compare only between sites with like neighbours, and to about 0.03 electron. In our tests an imbalance of under 0.2 electron followed the gradient poorly.", "At Ag1, Ag2, F1 and F2, a coarser mesh of k-points may change the gradient by up to a quarter, or by 0.04 × 10²¹ V/m² where it is small.", "The remaining notes are on the crystal's structure and ground state.", "The magnetic order is undecided, since the lowest states are too close to rank with confidence.", "The ground state's Fermi level lies about 0.1 eV below a gap of about 1.9 eV, with 1 hole between them for every 13 atoms."]}, "run_times": {"this_property": ["r²SCAN single point with electric field gradients, 2 runs (13 atoms, spin-polarised, 800 eV cutoff): 39 s (432 k-points) and 67 s (1,024 k-points) on 16 vCPUs.", "r²SCAN single point (13 atoms, 8×8×8 k-mesh, spin-polarised): 28 s on 16 vCPUs (AMD EPYC).", "Together these used 36 vCPU-minutes."]}}